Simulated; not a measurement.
{"formula": "YBC", "space_group": "C2/m", "property": "optical response and colour of a metal", "method": {"name": "r²SCAN", "program": "dft", "known_error": "In our tests on 21 metals, its reflectance near 633 nm missed the measured one by 4 percentage points in the median, but by 19 to 28 in copper, TiN and AuAl₂, and in an earlier test by 38 in VN."}, "notes": ["The spectrum is that of independent particles, without local fields or spin–orbit coupling. The free electrons' damping isn't calculated, but taken as 0.1 eV. The transitions between bands are smeared by 0.1 eV, and their lifetimes, which would smooth peaks and dips, are left out.", "A reflectance is a flat surface's at normal incidence, and the colour is that of its mirror reflection in daylight. They and ε are means over polarisations. The film is free-standing and has that mean ε, and the sunlight is AM1.5G. The sphere is far smaller than the wavelength, and a value for a range is a mean over photon energy. The dip is the lowest clear local minimum from 390 to 750 nm, and its place is only rough.", "The lowest plasmon is taken as the first energy at which ε₁ rises through zero with an ε₂ under 2, or under 5 if that zero is sharp. The strongest peak of energy loss can lie far higher. Over 8 eV ε₁ often grazes zero, so the plasmon can be many eV wide, and another zero could have counted. Its energy hasn't been tested against measurement."], "values": {"unscreened_plasma_energy_of_free_electrons_eV": 4.05, "least_unscreened_plasma_energy_over_polarisations_eV": 3.33, "polarisation_of_plasmon_and_onset": "in the direction in which the crystal conducts best", "lowest_plasmon_eV": 13.59, "interband_onset_eV": null, "reflectance_percent": {"450 nm": 27, "550 nm": 31, "633 nm": 42, "650 nm": 43}, "permittivity_at_633_nm": {"ε1": -0.6, "ε2": 8.8}, "dip_in_reflectance": {"wavelength_nm": 430, "reflectance_percent": 26}, "interband_ε2": {"0.5 eV": 13, "0.75 eV": 12, "1 eV": 11, "1.25 eV": 12, "1.5 eV": 11, "2 eV": 8.1, "3 eV": 5.9, "5 eV": 4.6}, "plasmonic_quality_−ε1/ε2_at_633_nm": 0.07, "colour_CIELAB": {"L*": 65, "a*": 6, "b*": 8, "C*": 10}, "sunlight_absorbed_by_an_opaque_piece_percent": 57, "daylight_through_a_10_nm_film_percent": 53, "width_of_hyperbolic_range_eV": 0.0, "absorption_of_a_small_sphere_in_water_um2_per_um3": {"400 to 700 nm": 22, "700 to 1350 nm": 11}, "mean_interband_ε2_from_800_to_2500_nm": 12}, "structure": {"cell": {"a": 12.998, "b": 3.611, "c": 3.622, "beta": 96.07}, "sites": [["Y", "4i", 0.1511, 0, 0.2037], ["B", "4i", 0.4464, 0, 0.3687], ["C", "4i", 0.3363, 0, 0.2882]], "relaxed_in": "r²SCAN", "starting_structure": "a calculated one from the Alexandria database"}, "ground_state": {"method": "r²SCAN", "program": "dft", "energy_above_hull_meV_per_atom": 26, "magnetic_order": "none"}, "notes_on_the_results": {"notes": ["The free electrons' plasma energy is 4.05 eV (5.1 nearly perpendicular to the bc plane, 3.5 at 6° from c and 3.3 along b). The plasmon is given for light polarised in the direction in which the crystal conducts best. That polarisation's ε₁ first rises through zero at 2.46 eV, but with an ε₂ of 7.2 that is too damped to count as a plasmon. The lowest zero that is sharp, or has little loss, is the plasmon at 13.59 eV.", "Up to 8 eV, the mean ε₂ of the transitions between bands has a local peak of 13 at 0.6 eV. For light polarised in the direction in which the crystal conducts best, the ε₂ of the transitions between bands is already over 1 at 0.3 eV, the lowest energy that is looked at, so no onset is given. A clear window, in which it stays under 1 just above the plasmon, is looked for only where the plasmon lies under 5 eV.", "At 633 nm, by axis, ε is −5.4 + 9.9i along a, 1.7 + 7.3i along b and 1.9 + 9.2i perpendicular to the ab plane. Depending on the polarisation, the reflectance runs from 33 to 56%, a contrast of 23 points.", "The absorption of a small sphere of it in water has no strong, clear peak between 0.5 and 5 eV, but rises to 58 μm² per μm³ by 5 eV. The sphere's plasmon needs ε₁ near −3.5 and a small ε₂.", "From 4.11 eV to 5.47 eV, ε₁ is negative for one polarisation and positive for another, and that is the widest of several such stretches. But to count as hyperbolic it has to be larger in size than ε₂ in both, and no such range is 0.05 eV wide. Within that stretch it comes nearest at 5.12 eV, where ε is −1.1 + 4.0i perpendicular to the bc plane and 3.2 + 4.3i along b."]}, "run_times": {"this_property": ["r²SCAN single point with independent-particle optics (6 atoms, 720 k-points, 56 bands, k·p interpolation between the k-points): 62 s on 4 vCPUs (AMD EPYC)."]}}